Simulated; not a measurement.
{"formula": "MgZnO2", "space_group": "Pmc2_1", "property": "a dopant's or impurity's charge states, levels and formation energy", "of": {"defect": "Gd on Zn's site"}, "series": ["Guests on Zn's site in MgZnO2 (Pmc2_1)", "Gd on Zn's site in different crystals"], "results": {"r²SCAN": {"method": {"name": "r²SCAN supercell at one k-point, searched from several starting structures in PBEsol, corrected for its size, and set against HSE06's band edges, with the energies of the states that are stable or nearly so from a larger supercell of 160 atoms, with the 4f electrons of Gd held in the core, as many as Gd³⁺ has", "program": "VASP 6.6.1 for the supercells and the alignment of the band edges, and our DFT code for the host's permittivities, gap in HSE06 and competing phases, with our own scripts for the search, the relaxations and the size correction", "known_error": "As it's run here, 16 levels of single donors were 0.12 eV from measured ones on average, or 39% of their mean depth. It gave no value for 4 more, which may be the harder ones. The tests of the method as it's run here weren't blind: the calculation, and our rules for which values count, were refined after results on those cases had been seen, though nothing was fitted to them. With earlier builds and no larger supercell, a blind test missed our pass mark on 20 donors, whose depths were 0.15 eV from measured ones on average (75% of the mean depth). Any level at which the 4f shell of Gd gains or loses an electron is missing, and so is any charge that needs one. Formation energies were checked only for 8 interstitial 3d metals in Si, and were 0.43 eV (16%) from measured ones on average, and mostly too low.", "formation_energies": "They are VASP's, all raised by 0.24 eV, which is our DFT code's difference from it on single points at a charge of +1, each with its own elements. That is because VASP's PAW files here are lighter."}, "values": {"host_band_gap_in_HSE06_eV": 3.87, "stable_charges": [1, 0], "further_charges_may_be_stable": true, "transition_levels": [{"charges": "+1/0", "rests_on": "a hydrogen-like model with r²SCAN's band mass", "above_valence_band_eV": 3.78, "below_conduction_band_eV": 0.08, "kind": "shallow donor"}], "formation_energy_with_fermi_level_at_valence_band_top_eV": {"+1": -1.8, "0": 1.98}, "formation_energy_with_fermi_level_in_mid_gap_eV": 0.13, "growth_for_these_energies": {"favours_the_defect": "most", "chemical_potentials_from_elements_at_0_K_eV": {"Gd": -4.45, "Zn": 0.0}, "in_equilibrium_with": ["the phases into which the crystal would decompose, in its place", "elemental Zn", "solid ZnO from the Materials Project", "solid Gd₂O₃ from the Materials Project"]}}, "bader_charges": {"method": "Bader's partition of r²SCAN's density in our DFT code, on VASP's structures and spins, in units of e. They are usually much smaller than formal charges.", "by_the_cell's_charge": {"+1": {"guest": 2.08, "atom_that_it_replaces": 1.27, "nearest_neighbours": [{"element": "O", "count": 4, "mean_charge": -1.51, "in_the_perfect_crystal": -1.5}]}}}, "second_code": {"method": "Our DFT code repeated the stable states in r²SCAN as single points on VASP's structures and spins, with its own PAW files and its own energies of the elements. It then searched each for a lower electronic state, with the spin free and the atoms held. The structures, the band edges, any change in a larger supercell and any hydrogen-like estimate are taken from the first calculation, so those aren't checked.", "formation_energy_from_the_elements_in_mid_gap": {"VASP_eV": -4.56, "dft_eV": -4.32, "difference_as_percent": 5.2}, "search_by_charge": {"+1": "It found no state more than 0.05 eV lower."}}}, "HSE06": {"method": {"name": "HSE06 supercell at one k-point, with the atoms relaxed from where r²SCAN left them after a search in PBEsol, and corrected for its size, with r²SCAN's changes of energy in a larger supercell of 160 atoms, with the 4f electrons of Gd held in the core, as many as Gd³⁺ has", "program": "Our DFT code, after the semilocal runs in VASP 6.6.1, with our own scripts for the search, the relaxations and the size correction", "known_error": "As it's run here, 19 levels of single donors were 0.10 eV from measured ones on average, or 32% of their mean depth. It gave no value for 1 more, which may be the harder ones. The tests of the method as it's run here weren't blind: the calculation, and our rules for which values count, were refined after results on those cases had been seen, though nothing was fitted to them. With an earlier build of VASP, no larger supercell and the atoms held, a blind test missed our pass mark on 20 donors, whose depths were 0.13 eV from measured ones on average (59% of the mean depth). Any level at which the 4f shell of Gd gains or loses an electron is missing, and so is any charge that needs one."}, "values": {"host_band_gap_eV": 3.87, "stable_charges": [1, 0], "further_charges_may_be_stable": true, "transition_levels": [{"charges": "+1/0", "rests_on": "a hydrogen-like model with r²SCAN's band mass", "above_valence_band_eV": 3.78, "below_conduction_band_eV": 0.08, "kind": "shallow donor"}]}}, "DD-RSH-CAM": {"method": {"name": "DD-RSH-CAM supercell at one k-point, with the atoms relaxed from where r²SCAN left them after a search in PBEsol, and corrected for its size, with r²SCAN's changes of energy in a larger supercell of 160 atoms, with the 4f electrons of Gd held in the core, as many as Gd³⁺ has", "program": "Our DFT code, after the semilocal runs in VASP 6.6.1, with our own scripts for the search, the relaxations and the size correction", "known_error": "As it's run here, 20 levels of single donors were 0.15 eV from measured ones on average, or 50% of their mean depth, and mostly too deep. The tests of the method as it's run here weren't blind: the calculation, and our rules for which values count, were refined after results on those cases had been seen, though nothing was fitted to them. With an earlier build of VASP, no larger supercell and the atoms held, a blind test missed our pass mark on 17 donors, whose depths were 0.19 eV from measured ones on average (79% of the mean depth). Any level at which the 4f shell of Gd gains or loses an electron is missing, and so is any charge that needs one."}, "values": {"host_band_gap_eV": 5.73, "stable_charges": [1, 0], "further_charges_may_be_stable": true, "transition_levels": [{"charges": "+1/0", "rests_on": "a hydrogen-like model with r²SCAN's band mass", "above_valence_band_eV": 5.65, "below_conduction_band_eV": 0.08, "kind": "shallow donor"}]}}}, "agreement": "The functionals r²SCAN, HSE06 and DD-RSH-CAM agree that this defect can turn positive (a donor level), and that it is stable at a charge of +1 and 0. A level counts here however deep it is, and needn't dope the crystal. Further charges may be stable in each. The one level that can be compared is (+1/0): r²SCAN, HSE06 and DD-RSH-CAM make it shallow by the same hydrogen-like model, and differ by 1% of the gap. These results aren't independent: the hybrids start from r²SCAN's structures and spins, or from each other's, and try no other charge, and r²SCAN takes HSE06's band edges.", "formation_energy_from_the_elements_in_mid_gap": {"about": "The guest comes from its element at 0 K, and any atom that it replaces returns to its own, so no compound limits their chemical potentials. The Fermi level is in the middle of HSE06's gap, and each method has its own lowest charge there. The elements have r²SCAN's structures and magnetic orders in each method, but for weak moments and moves worth under 0.05 eV, and any change that r²SCAN found in a larger supercell is added in each. Unless it's noted otherwise, the r²SCAN and rev-vdW-DF2 values are VASP's, shifted by our DFT code's difference from it on single points in r²SCAN. The HSE06 value comes from the same code and supercells as its levels, with no dispersion forces. The rev-vdW-DF2 value comes from single points in VASP on r²SCAN's structures and spins, at each charge within 0.5 eV of the lowest in r²SCAN. HSE06's and rev-vdW-DF2's formation energies haven't been checked against measurements. The shift of VASP's values is 0.24 eV upwards. The 4f electrons of Gd are held in the core, in the metal too, which may move all these values alike by some tenths of an eV.", "r²SCAN": {"program": "VASP, shifted towards our DFT code", "charge": 1, "energy_eV": -4.32}, "HSE06": {"program": "our DFT code", "charge": 1, "energy_eV": -4.15, "by_charge_with_fermi_level_at_valence_band_top_eV": {"+1": -6.09}}, "rev-vdW-DF2": {"program": "VASP, shifted towards our DFT code", "charge": 1, "energy_eV": -4.04}, "agreement": {"on_the_sign": "they agree", "spread_eV": 0.28, "spread_as_percent_of_the_mean_size": 7}}, "explaining_quantities": {"about": "These are for the first supercell, and the charges that came out stable, except those whose energy is only an estimate. Each functional relaxes from the last one's structure, and stops once it's predicted to gain under 8 meV more (16 in r²SCAN, after its first step), so distances may be a few hundredths of an Å off its own minimum, or still the last one's. One k-point can split bonds that should be equal, by as much as 6% for a soft centre in a narrow gap, and so a splitting of that size doesn't show a real distortion. A guest's move off its site may be false too. Orbitals are Kohn–Sham ones at the supercell's one k-point, which misses the band edges, and count from that functional's own valence-band top with no correction for the cell's charge, so they aren't transition levels. The nearest atoms needn't all be bonded.", "host_band_edges_on_r²SCAN's_structure_with_the_mean_potentials_aligned": {"r²SCAN": {"valence_band_top_eV": 0.0, "conduction_band_bottom_eV": 2.66}, "HSE06": {"valence_band_top_eV": -0.92, "conduction_band_bottom_eV": 2.95}}, "host_static_permittivity_in_r²SCAN_principal_values": [6.5, 6.9, 7.7], "r²SCAN": {"moments_and_shares": "within VASP's atomic spheres", "nearest_atoms_of_the_replaced_atom_Å": {"O": [1.97, 1.98, 1.98, 1.99]}, "by_charge": {"+1": {"no_atom_moved_in_this_functional": true, "nearest_atoms_Å": {"O": [2.15, 2.15, 2.15, 2.19]}, "guest_off_its_site_Å": 0.1, "largest_move_of_a_host_atom_Å": 0.22, "the_cell's_moment_μB": 0, "highest_filled_orbital": {"eV": -0.1, "percent_on_the_guest": 0}, "lowest_empty_orbital": {"eV": 3.49, "percent_on_the_guest": 3}}}}, "HSE06": {"moments_and_shares": "Hirshfeld's and Voronoi's, in our DFT code", "nearest_atoms_of_the_replaced_atom_Å": {"O": [1.97, 1.98, 1.98, 1.99]}, "by_charge": {"+1": {"nearest_atoms_Å": {"O": [2.15, 2.15, 2.15, 2.2]}, "guest_off_its_site_Å": 0.11, "largest_move_of_a_host_atom_Å": 0.22, "the_cell's_moment_μB": 0, "highest_filled_orbital": {"eV": -0.11, "percent_on_the_guest": 0}, "lowest_empty_orbital": {"eV": 4.72, "percent_on_the_guest": 1}}}}, "DD-RSH-CAM": {"moments_and_shares": "Hirshfeld's and Voronoi's, in our DFT code", "nearest_atoms_of_the_replaced_atom_Å": {"O": [1.98, 1.98, 1.98, 1.99]}, "by_charge": {"+1": {"nearest_atoms_Å": {"O": [2.14, 2.16, 2.16, 2.2]}, "guest_off_its_site_Å": 0.1, "largest_move_of_a_host_atom_Å": 0.21, "the_cell's_moment_μB": 0, "highest_filled_orbital": {"eV": -0.17, "percent_on_the_guest": 0}, "lowest_empty_orbital": {"eV": 6.58, "percent_on_the_guest": 2}}}}}, "structure": {"host": {"relaxed_in": "r²SCAN", "relaxed_by": "our DFT code", "cell": {"a": 3.265, "b": 5.614, "c": 5.153}, "sites": [["Mg", "2a", 0, 0.1706, 0], ["Zn", "2b", 0.5, 0.333, 0.5002], ["O", "2a", 0, 0.1638, 0.6163], ["O", "2b", 0.5, 0.3324, 0.1146]], "starting_structure": "an ordered model of a disordered alloy, made by putting other elements into a structure from the Materials Project or the Crystallography Open Database and relaxing it with the learned potential PET-OMat"}, "defect_in_r²SCAN": {"supercell_vectors_Å": [[-6.529, 5.614, 5.153], [-6.529, 5.614, -5.153], [-6.529, -5.614, 5.153]], "the_16_nearest_atoms_from_the_guest_by_charge_Å": {"+1": [["O", 0.0, 2.08, 0.52], ["O", -1.77, -1.07, 0.58], ["O", 1.77, -1.07, 0.58], ["O", 0.0, -0.05, -2.19], ["O", 0.0, -0.04, 2.87], ["Zn", 0.0, 1.94, 2.54], ["Mg", -1.71, -1.0, 2.56], ["Mg", 1.71, -1.0, 2.56], ["Zn", -3.33, -0.03, -0.11], ["Zn", 3.33, -0.03, -0.11], ["Zn", 0.0, 1.88, -2.75], ["Mg", 1.66, 2.89, -0.1], ["Mg", -1.67, 2.89, -0.11], ["Mg", -1.7, -2.91, -0.11], ["Mg", 1.7, -2.91, -0.11], ["Mg", -1.65, -0.96, -2.8]]}}}, "notes": {"on all the methods": ["Charges from +1 to −1 were calculated, in a supercell of 64 atoms whose images lie 10.0 Å apart. There, at one mean-value k-point, away from Γ, VASP relaxed 16 defect structures with PBEsol, and then, with r²SCAN, the best at each charge that the defect held. A relaxation stops, often at its first step in the second functional, once it is predicted to gain under 4 meV more in the first or 8 meV in the second (16 after its first step), and that gain is counted. One that runs out of steps may have up to 50 meV left. The size correction (after Kumagai and Oba) uses a static permittivity of 6.5 to 7.7 by axis. Of the structures in PBEsol, 4 began from random distortions, at a charge of +1. Where PBEsol left other forms near the best there, the lowest few were relaxed in r²SCAN too. That stage found no clearly lower state that is counted.", "The 4f electrons of Gd are held in the core, so any band edge, level or trapping that they would bring is left out. At a charge of −1 the extra electrons spread widely from each of the search's usual starting structures that settled in PBEsol, whose conduction band lies too low. So four distorted starting structures were relaxed again at a k-point where that band lies 1.02 eV higher. None gave a settled structure with those electrons localised in the gap. A DX centre isn't ruled out.", "Only the nearest neighbours are listed, so longer bonds may be left out.", "Every value leaves out spin–orbit coupling, which in r²SCAN hardly changes the host's gap.", "The host was relaxed with its symmetry kept. On a coarser k-mesh that both codes took, VASP's gap with the supercell's PAW files differs from our DFT code's in HSE06 by −0.040 eV (−1.0%), and in DD-RSH-CAM by −0.059 eV (−1.0%). The conduction-band bottom is set by our DFT code's gap, so depths below it from VASP's cells would change by as much against VASP's own.", "DD-RSH-CAM's share of exact exchange comes from the electronic permittivity in r²SCAN, and wasn't made self-consistent. Fitted to the screening in the random-phase approximation on r²SCAN's bands, its inverse range is 1.39 Å⁻¹.", "The search can still miss a lower structure. In 91 settled defects of a random sample, twelve further random starting structures at each charge that they held lowered the least energy at some Fermi level by over 0.1 eV in 11, in r²SCAN's first supercell. The median of those falls was 0.4 eV (17% of the gap), and the largest 1.9 eV. Counting unstable charges too, 27 of 424 states fell by over 0.1 eV. This record's values include no such further random structures.", "To scale any error here, 0.1 eV is 2.6% of this crystal's gap in HSE06. The tests and other runs of ours that the methods' notes cite mostly used earlier builds of the programs."], "on r²SCAN": ["Aligned by the mean electrostatic potential, HSE06's valence-band top lies 0.92 eV below r²SCAN's, and its conduction-band bottom 0.29 eV above r²SCAN's, whose gap is 2.66 eV with the supercell's settings. Unless it is said below, a deep level stays put while those edges move, so its depth changes by that edge's shift.", "With r²SCAN, VASP also relaxed the states that are stable or nearly so in a larger supercell, of 160 atoms whose images lie 13.1 Å apart, and corrected them likewise. That changed their energies by +0.01 eV at +1. The results include those changes, while the structures are the first cell's. Any other charge takes the change of the nearest one that was repeated. Counting from the valence-band top, the first cell alone gave (+1/0) shallow, about 0.084 eV from the conduction-band bottom by a hydrogen-like model.", "The level (+1/0) is shallow: no deeper state of its electron was found by a search that began in PBEsol, and a hydrogen-like model with a calculated band mass of 0.3 free-electron masses binds it by roughly 0.084 eV.", "At a charge of +1, it has 4 O at 2.15 to 2.19 Å, where Zn had 4 O at 1.98 Å.", "These energies put the crystal 51 meV per atom above its competing phases of other formulas, so it is taken as level with them, which narrows the chemical potentials' range or fixes them.", "O₂ is taken as no richer than at 1000 K and 1 bar, and all else is at 0 K. With the Fermi level less than 1.80 eV above the valence-band top its energy is below zero, so it would form until it had pushed the Fermi level back. No growth is in equilibrium with so unstable a crystal. ", "HSE06 often makes so wide a gap too narrow, by a few tenths of an eV or, in the widest, by over 2 eV, so levels may lie further from one edge or both than is given, and one just inside the true gap may be missed. The edges' error also passes into the formation energies of charged states, and of those with a shallow or localised carrier.", "The chemical potentials rest on energies at 0 K in r²SCAN, by our DFT code, of the elements, the host and any competing phases, each relaxed within its symmetry and searched for lower magnetic states in small cells. Those phases were picked from lists of known and predicted crystals by earlier calculations and learned potentials' estimates, so one may have been missed. Unmeasured cells that seem to be only the host with a little of the guest weren't counted.", "In our DFT code's runs too the 4f electrons of Gd were held in the core, which can put a potential that is counted from the metal some tenths of an eV off."], "on HSE06": ["Our DFT code then relaxed the perfect cell and two of the defect's structures in HSE06, on the same lattice. The perfect cell's atoms moved by up to 0.01 Å, which gained 0.01 eV, and the defect's structures were given the same moves beforehand. The valence-band top and the gap of 3.87 eV are HSE06's by our DFT code for the crystal's own cell, whose atoms were relaxed likewise, but on a k-mesh and with its symmetry kept. That hardly changed the gap.", "At each structure's end our DFT code searched for a lower electronic state, with the net spin free. The atoms were held in that search, so it can miss a state that is lower only once they have moved. For the states that count it found none more than 0.03 eV lower.", "With r²SCAN, VASP also relaxed the states that are stable or nearly so in a larger supercell, of 160 atoms whose images lie 13.1 Å apart, and corrected them likewise. That changed their energies by +0.01 eV at +1. HSE06 wasn't run in that cell, and its energies at those charges are given the same changes. Any other charge takes the change of the nearest one that was repeated.", "As the Fermi level rises through the gap, the defect's charge goes from +1 to 0. (+1/0) is shallow: no deeper state of its electron was found, and a hydrogen-like model with a calculated band mass of 0.3 free-electron masses binds it by roughly 0.084 eV. No negative state was found to be stable in the gap.", "Counting from the valence-band top, the study from r²SCAN's energies, in the same gap, has (+1/0) shallow, about 0.084 eV from the conduction-band bottom by a hydrogen-like model.", "At a charge of +1, it has 4 O at 2.15 to 2.20 Å, where Zn had 4 O at 1.98 Å.", "In HSE06 some of the charge is in a band at a charge of 0, so that state is left out.", "The defect's own relaxation in HSE06 gained 0.01 eV at +1.", "These further numbers aren't settled. A state at a charge of 0 isn't counted, since some of the charge is in a band. If it is counted, then by HSE06's own states, at +1 and 0, (+1/0) lies 0.45 eV inside the conduction band. The energy of so spread an electron depends on the cell. At its one k-point, the perfect crystal's lowest empty level lies 0.88 eV above the conduction-band bottom, and the electron gains up to 0.17 eV by exchange with itself.", "A shallow level's depth isn't the hybrid's own, since the model takes the mass and permittivity that the study in r²SCAN used. HSE06 often makes so wide a gap too narrow, by a few tenths of an eV or, in the widest, by over 2 eV, so levels may lie further from one edge or both than is given, and one just inside the true gap may be missed."], "on DD-RSH-CAM": ["Our DFT code then relaxed the perfect cell and two of the defect's structures in DD-RSH-CAM, on the same lattice. The perfect cell's atoms moved by up to 0.01 Å, which gained 0.01 eV, and the defect's structures were given the same moves beforehand. The valence-band top and the gap of 5.73 eV are DD-RSH-CAM's by our DFT code for the crystal's own cell, whose atoms were relaxed likewise, but on a k-mesh and with its symmetry kept. That widened the gap by 0.01 eV. DD-RSH-CAM's share of exact exchange falls from 100% at short range to 30% at long range, which is the inverse of the crystal's electronic permittivity, and is half way between at 0.3 Å.", "At each structure's end our DFT code searched for a lower electronic state, with the net spin free. The atoms were held in that search, so it can miss a state that is lower only once they have moved. For the states that count it found none more than 0.03 eV lower.", "With r²SCAN, VASP also relaxed the states that are stable or nearly so in a larger supercell, of 160 atoms whose images lie 13.1 Å apart, and corrected them likewise. That changed their energies by +0.01 eV at +1. DD-RSH-CAM wasn't run in that cell, and its energies at those charges are given the same changes. Any other charge takes the change of the nearest one that was repeated.", "As the Fermi level rises through the gap, the defect's charge goes from +1 to 0. (+1/0) is shallow: no deeper state of its electron was found, and a hydrogen-like model with a calculated band mass of 0.3 free-electron masses binds it by roughly 0.084 eV. No negative state was found to be stable in the gap.", "Counting from the valence-band top, the study from r²SCAN's energies, in HSE06's gap of 3.9 eV, has (+1/0) shallow, about 0.084 eV from the conduction-band bottom by a hydrogen-like model.", "At a charge of +1, it has 4 O at 2.14 to 2.20 Å, where Zn had 4 O at 1.98 Å.", "In DD-RSH-CAM some of the charge is in a band at a charge of 0, so that state is left out.", "The defect's own relaxation in DD-RSH-CAM gained 0.02 eV at +1.", "These further numbers aren't settled. A state at a charge of 0 isn't counted, since some of the charge is in a band. If it is counted, then by DD-RSH-CAM's own states, at +1 and 0, (+1/0) lies 0.03 eV inside the conduction band. The energy of so spread an electron depends on the cell. At its one k-point, the perfect crystal's lowest empty level lies 0.90 eV above the conduction-band bottom, and the electron gains up to 0.57 eV by exchange with itself.", "A shallow level's depth isn't the hybrid's own, since the model takes the mass and permittivity that the study in r²SCAN used. In our tests on oxides of Zn, Cd or main-group metals, DD-RSH-CAM's gap was usually wider than the measured one, in nine of them by 0.7 eV on average. So this gap may be too wide, and levels may lie nearer one edge or both than is given."]}, "run_times": ["HSE06 single point, with a search for lower states, in our DFT code (64 atoms): 159 s on 8 vCPUs (AMD EPYC).", "HSE06 relaxation, with a search for lower states, in our DFT code, 3 runs (64 atoms): 133 to 356 s each on 8 vCPUs (AMD EPYC).", "HSE06 band edges of the host in our DFT code (8 atoms): 12 s on 16 vCPUs (AMD EPYC).", "HSE06 relaxation of the host's own cell in our DFT code (8 atoms): 16 s on 8 vCPUs (AMD EPYC).", "HSE06 band edges of the host in our DFT code (8 atoms): 24 s on 8 vCPUs (AMD EPYC).", "DD-RSH-CAM single point, with a search for lower states, in our DFT code (64 atoms): 240 s on 8 vCPUs (AMD EPYC).", "DD-RSH-CAM relaxation, with a search for lower states, in our DFT code, 3 runs (64 atoms): 191 to 1,130 s each on 8 vCPUs (AMD EPYC, Intel Xeon).", "DD-RSH-CAM band edges of the host in our DFT code (8 atoms): 14 s on 16 vCPUs (AMD EPYC).", "DD-RSH-CAM relaxation of the host's own cell in our DFT code (8 atoms): 81 s on 8 vCPUs (Intel Xeon).", "DD-RSH-CAM band edges of the host in our DFT code (8 atoms): 54 s on 8 vCPUs (Intel Xeon).", "HSE06 single point of a reference in our DFT code, 2 runs (2 atoms): 27 to 28 s each on 8 vCPUs (AMD EPYC).", "r²SCAN single point, with a search for lower states, in our DFT code, 2 runs (64 atoms): 29 to 61 s each on 8 vCPUs (AMD EPYC, Intel Xeon).", "r²SCAN single point of a reference in our DFT code, 2 runs (2 atoms): 6 s each on 8 vCPUs (AMD EPYC)."]}